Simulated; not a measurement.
{"formula": "Cs2TlMnBr6", "space_group": "Fm-3m", "property": "orbital make-up of the electronic states", "method": {"name": "r²SCAN+U+rVV10 (U = 1.7 eV on Mn), with Löwdin's projections of the states", "program": "our DFT code", "known_error": "In our tests on eleven compounds of Cr to Ni, VASP's U, which acts on other orbitals than our DFT code's, gave the d states 1 to 9 points more of the valence edge, in one made the lowest empty state another band's, and moved the d states' centre up by up to 0.4 eV and the anion's p down by up to 0.6 in the five where those were compared, while another choice of orbitals often changes a share by 10 to 60% of itself."}, "notes": ["Our DFT code projects the states on free atoms' orbitals, made orthogonal by Löwdin's method, and our own script averages over energy, so counts and shares are approximate.", "A shell's centre is the mean energy of the middle 80% of its filled states, over all its element's atoms, and its marks are the means around their 10% and 90% points. Its count includes its share of the bonds, so a formally empty shell has one too.", "Energies are from the Fermi level, and states are counted down to −12 eV, or −17 for Cs 5p, Tl 6s, Tl 6p and Br 4p. A shell may have gaps between its marks, so its centre is a mean and needn't be a level. Weight in a distant band can pull a mark far out, and the centre too.", "The U lowers the filled states of the shell that it acts on and raises the empty ones, so these figures depend on its size.", "Densities of states are of both spins, and are converged to about 5%, except beside narrow peaks and in dips. Those at the Fermi level are averaged over about 0.1 eV, so beside a steep edge they take in its tail.", "The empty d shell of Cs isn't projected on, though those of Ca, Sr and Ba are. So the other atoms' figures take in part of that weight, and can read up to about a fifth higher than they would beside one of those three.", "The rest of the states lies in shells that aren't named, such as most elements' outer s, or in no orbital, as between the atoms. Most metals' empty p shells aren't projected on, so their neighbours' counts and shares take in part of that weight.", "These states are calculated without spin–orbit coupling, which would split Br 4p, Cs 5p and Tl 6p.", "The remaining notes are on the crystal's structure and ground state.", "r²SCAN+U+rVV10 can choose the wrong magnetic order, or give one to a crystal that really has none."], "caution": "The crystal's structure or ground state is in some doubt; see the notes after the results.", "values": {"filled_shells": {"Cs 5p": {"electrons_per_atom": 6.0, "centre_eV": -7.72, "lower_mark_eV": -7.8, "upper_mark_eV": -7.7}, "Tl 6s": {"electrons_per_atom": 1.6, "centre_eV": -4.6, "lower_mark_eV": -7.2, "upper_mark_eV": -0.3}, "Tl 6p": {"electrons_per_atom": 1.2, "centre_eV": null, "lower_mark_eV": null, "upper_mark_eV": -1.9}, "Mn 3d": {"electrons_per_atom": 5.2, "centre_eV": -4.06, "lower_mark_eV": -4.7, "upper_mark_eV": -1.9}, "Br 4p": {"electrons_per_atom": 5.5, "centre_eV": -2.33, "lower_mark_eV": -4.3, "upper_mark_eV": -1.4}}, "states_at_the_fermi_level_per_eV_per_atom": 0.16, "mean_states_per_eV_per_atom_in_ranges_from_the_fermi_level": {"−1.5 to 0 eV": 0.38, "−0.3 to 0 eV": 0.16, "0 to 0.3 eV": 0.17, "0 to 1.5 eV": 0.067}, "shares_at_the_fermi_level_percent": {"Br 4p": 55, "Tl 6s": 30, "Mn 3d": 9, "Tl 6p": 1, "the rest": 5}, "states_at_the_fermi_level_per_eV_per_atom_of_its_element": {"Tl 6s": 0.48, "Tl 6p": 0.023, "Mn 3d": 0.14, "Br 4p": 0.15}}, "structure": {"cell": {"a": 11.117}, "sites": [["Cs", "8c", 0.25, 0.25, 0.25], ["Tl", "4a", 0, 0, 0], ["Mn", "4b", 0.5, 0.5, 0.5], ["Br", "24e", 0.264, 0, 0]], "relaxed_in": "r²SCAN+U+rVV10 (U = 1.7 eV on Mn)", "starting_structure": "a calculated one from the Alexandria database"}, "ground_state": {"method": "r²SCAN+U+rVV10", "program": "our DFT code", "energy_above_hull_meV_per_atom": 35, "magnetic_order": "antiferromagnetic"}, "notes_on_the_results": {"notes": ["Part of Tl 6p lies far down, among the s bands, which pull its lower mark down to −14.7 eV, and can pull its centre too, which comes out at −6.41 eV, so neither is given as a value.", "Within 1.5 eV of the Fermi level the density of states, per eV and atom and averaged over about 0.1 eV, is highest (1.81) at the lower end of that range. Within 1.5 eV of the Fermi level it is lowest (0.000) at the upper end of that range.", "The remaining notes are on the crystal's structure and ground state.", "In its magnetic order, a distortion strains the crystal by up to 0.2%, which is averaged out in the structure that is given.", "The electrons with a U may settle in several states, and this is the lowest that a search found in this cell.", "The crystal comes out as a metal with its U, which suits insulators: a U favours moments, and an order of charges or orbitals that would open a gap can be missed."]}, "run_times": {"this_property": ["Our DFT code, r²SCAN+U+rVV10 single point with density of states (20 atoms, 100 k-points, 486-point k-mesh for the density of states, spin-polarised): 95 s on 16 vCPUs (Intel Xeon)."]}}